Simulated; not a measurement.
{"formula": "LaMg6Ge2", "space_group": "P4/mmm", "property": "plasma frequency and Fermi velocity", "method": {"name": "r²SCAN", "program": "The DFT code and BoltzTraP2 26.3.1", "known_error": "In our tests on 28 metals, its plasma frequencies missed the measured ones by 13% in the median and were mostly too high, most of all in the magnets Fe and FeSn, at 1.7 and 2.6 times the measured."}, "notes": ["BoltzTraP2 interpolated the bands from 252 irreducible k-points. The sums over the Fermi surface are at 300 K, without spin–orbit coupling. The plasma frequency is Drude's, unscreened. All electrons are taken to have one mean free path λ, which isn't calculated. Correlations that make electrons heavier are left out."], "structure": {"cell": {"a": 4.376, "c": 10.541}, "sites": [["La", "1a", 0, 0, 0], ["Mg", "1b", 0, 0, 0.5], ["Mg", "1d", 0.5, 0.5, 0.5], ["Mg", "4i", 0, 0.5, 0.2781], ["Ge", "2h", 0.5, 0.5, 0.12]], "relaxed_in": "r²SCAN", "starting_structure": "a calculated one from the Alexandria database"}, "values": {"plasma_frequency_eV": 3.76, "rms_fermi_velocity_1e5_m_per_s": 6.32, "resistivity_times_mean_free_path_1e-16_ohm_m2": 24.2, "lowest_plasma_frequency_eV": 3.63, "highest_plasma_frequency_eV": 4.01, "resistivity_times_mean_free_path_along_best_axis_1e-16_ohm_m2": 21.2, "resistivity_times_mean_free_path_along_worst_axis_1e-16_ohm_m2": 26.0}, "ground_state": {"method": "r²SCAN", "program": "dft", "energy_above_hull_meV_per_atom": 32, "magnetic_order": "none"}, "notes_on_the_results": {"notes": ["The plasma frequency is 3.63 eV in the ab plane and 4.01 along c, with a root mean square of 3.76. On their own k-mesh, these sums have 0.30 states per eV and atom at the Fermi level.", "The resistivity times λ is 26.0 × 10⁻¹⁶ Ω m² in the ab plane and 21.2 along c, with a harmonic mean of 24.2."]}, "run_times": {"this_property": ["r²SCAN single point with band energies (9 atoms, 256 k-points, bands at 50 k-points): 17 s on 4 vCPUs (AMD EPYC).", "r²SCAN single point with band energies, 4 runs (9 atoms, 256 k-points): from 7 s (bands at 115 k-points) to 12 s (bands at 320 k-points) on 16 vCPUs (AMD EPYC), summing to 39 s.", "BoltzTraP2, band interpolation and Boltzmann transport, 3 runs (9 atoms): from 9 s (7 bands, 252 irreducible k-points) to 13 s (7 bands, 115 irreducible k-points) on 4 vCPUs (AMD EPYC), summing to 32 s.", "Together these used 14 vCPU-minutes."]}}